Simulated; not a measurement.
{"formula": "CrMn4Al3", "space_group": "P4/mmm", "property": "Bader charges", "method": {"name": "r²SCAN, with Bader's analysis of the density", "program": "our DFT code", "known_error": "In our tests on over 100 crystals, our DFT code's and VASP's mean charges of an element differed by 0.01 e in the median, and by about 0.3 e at most, in perchlorates, where our DFT code's match a calculation with all the electrons."}, "notes": ["A Bader charge is not an oxidation state: in a salt it's usually smaller, and in an alloy it also counts how the atoms share the space.", "Our own script averages the atoms' charges, and gives any maximum of the density on a bond between two like atoms of a non-metal or metalloid to those atoms.", "Electrons between the atoms, as in an electride, count as an atom's unless the density has a maximum there.", "The remaining notes are on the crystal's structure and ground state.", "r²SCAN puts the magnetic metals Cr, Fe and Co too low in energy beside many of their compounds, so one that has been made can seem unstable, most of all where that element is among its competing phases.", "r²SCAN can give a metal moments that are too large, or that the real one lacks, and can choose the wrong order.", "r²SCAN's large moments on Mn made several metals' volumes over 5% too large in our tests."], "structure": {"cell": {"a": 2.817, "c": 13.87}, "sites": [["Cr", "1a", 0, 0, 0], ["Mn", "2h", 0.5, 0.5, 0.1197], ["Mn", "2h", 0.5, 0.5, 0.3728], ["Al", "1b", 0, 0, 0.5], ["Al", "2g", 0, 0, 0.2441]], "relaxed_in": "r²SCAN", "starting_structure": "a calculated one from the Alexandria database"}, "values": {"mean_charges_e": {"Cr": 0.25, "Mn": -0.44, "Al": 0.5}, "mean_basin_volumes_Å3": {"Cr": 12.6, "Mn": 15.3, "Al": 12.1}}, "ground_state": {"method": "r²SCAN", "program": "our DFT code", "energy_above_hull_meV_per_atom": 40, "magnetic_order": "antiferromagnetic"}, "run_times": {"this_property": ["Our DFT code, r²SCAN single point with Bader charges (16 atoms, 392 k-points, spin-polarised): 33 s on 16 vCPUs (AMD EPYC)."]}}